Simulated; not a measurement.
{"formula": "SrSc2S4", "space_group": "Pnma", "property": "refractive index and optical absorption", "method": {"name": "r²SCAN by independent particles, moved to HSE06's gap, without excitons, local fields, phonons or spin–orbit coupling", "program": "dft", "known_error": "In our tests on 54 crystals with direct gaps over 1.2 eV, it missed the refractive index measured below the gap by 3% on average, while Abbe numbers were about a quarter too high, and absorption near the edge was often only half the measured."}, "notes": ["The onsets share the error of HSE06's gap. In our tests on 150 semiconductors to which it gave 1 to 4 eV, HSE06 missed the measured gap by 0.3 eV on average, and was up to about 1 eV too narrow in ionic ones.", "The remaining notes are on the crystal's structure and ground state.", "The gap in r²SCAN is typically 20 to 30% too narrow, by our tests."], "structure": {"cell": {"a": 11.692, "b": 3.793, "c": 13.707}, "sites": [["Sr", "4c", 0.2392, 0.25, 0.1661], ["Sc", "4c", 0.0598, 0.25, 0.3903], ["Sc", "4c", 0.0811, 0.25, 0.9014], ["S", "4c", 0.0863, 0.25, 0.5747], ["S", "4c", 0.2964, 0.25, 0.8398], ["S", "4c", 0.3777, 0.25, 0.5269], ["S", "4c", 0.4721, 0.25, 0.2844]], "relaxed_in": "r²SCAN", "starting_structure": "a measured one from the Crystallography Open Database"}, "values": {"refractive_index_at_long_wavelengths": 2.49, "electronic_permittivity": 6.22, "refractive_index_at_589_nm": 2.68, "refractive_index_at_589_nm_by_polarisation": {"along a": 2.62, "along b": 2.72, "along c": 2.69}, "birefringence_at_long_wavelengths": 0.074, "birefringence_at_589_nm": 0.104, "abbe_number": null, "onset_of_direct_absorption_at_1_per_μm_eV": 2.91, "onset_above_band_gap_eV": 0.58, "onset_of_direct_absorption_at_10_per_μm_eV": 3.43, "direct_absorption_at_589_nm_per_μm": 0, "efficiency_of_an_ideal_solar_cell_0.5_μm_thick_by_direct_absorption_percent": 5.6}, "ground_state": {"method": "r²SCAN", "program": "dft", "energy_above_hull_meV_per_atom": 0, "magnetic_order": "none"}, "notes_on_the_results": {"notes": ["Every transition is moved up by 0.61 eV, which makes the least direct gap 2.33 eV, as in HSE06. That is also its band gap.", "The transition across r²SCAN's least direct gap, at Γ, is forbidden or nearly so: its Kane energy 2|p|²/m is under 0.01 eV. The first transition at that point whose mean Kane energy is 1 eV or more lies 0.71 eV higher.", "Direct absorption that is under 1 per μm, but can still matter in a thick piece, begins at the least direct gap of 2.33 eV.", "Some polarisation reaches 1 per μm at 2.80 eV, and at 3.00 eV all of them do, a spread of 0.20 eV. By axis, it is first reached at 2.87 eV along a, 3.00 eV along b and 2.80 eV along c.", "Up to 9 eV, the mean ε₂, smoothed, has peaks of 9.7 at 4.1 eV and 7.5 at 6.0 eV.", "The mean index rises by 0.1769 from 656 to 486 nm, for an Abbe number of 9.5, which doesn't count, since the crystal absorbs at or near those wavelengths.", "Sunlight (AM1.5G) offers 8.5 mA/cm² above the band gap of 2.33 eV, of which a film 500 nm thick on a mirror, with no reflection at its front, absorbs 3.0. With only the radiative loss of a perfect absorber with that gap, a film's efficiency would be 5.6%."]}, "run_times": {"this_property": ["HSE06 single point with band energies (28 atoms, 24 k-points, bands at 2 k-points): 33 s on 32 vCPUs (AMD EPYC).", "r²SCAN single point with independent-particle optics, 2 runs (28 atoms, 28 k-points): 53 s (1 k-point for the optics, 106 empty bands) and 17 min (174 empty bands) on 4 vCPUs (AMD EPYC).", "Together these used 88 vCPU-minutes."]}}